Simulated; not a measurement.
{"formula": "Nd2Al3Ge4", "space_group": "Cmce", "property": "orbital make-up of the electronic states", "method": {"name": "r²SCAN, with Löwdin's projections of the states", "program": "our DFT code", "known_error": "In our tests on 61 crystals, our DFT code and VASP agreed within 0.05 eV on a centre and 1 point on a share nine times in ten, but another choice of orbitals often changes a share by 10 to 60% of itself, and typically moves a centre by 0.1 eV, or by 0.3 for an early metal's d and 0.7 for a metal's p."}, "notes": ["Our DFT code projects the states on free atoms' orbitals, made orthogonal by Löwdin's method, and our own script averages over energy, so counts and shares are approximate.", "A shell's centre is the mean energy of the middle 80% of its filled states, over all its element's atoms, and its marks are the means around their 10% and 90% points. Its count includes its share of the bonds, so a formally empty shell has one too.", "Energies are from the Fermi level, and states are counted down to −17 eV. A shell may have gaps between its marks, so its centre is a mean and needn't be a level. Weight in a distant band can pull a mark far out, and the centre too.", "Densities of states are of both spins, and are converged to about 5%, except beside narrow peaks and in dips. Those at the Fermi level are averaged over about 0.1 eV, so beside a steep edge they take in its tail.", "The rest of the states lies in shells that aren't named, such as most elements' outer s, or in no orbital, as between the atoms. Most metals' empty p shells aren't projected on, so their neighbours' counts and shares take in part of that weight.", "The d shell of Nd is wide enough to take in part of the neighbours' states, so its weight in the filled states and at the Fermi level can be too high.", "The remaining notes are on the crystal's structure and ground state.", "Nd is calculated as trivalent, with its 4f electrons held in the core, so their moment and levels are left out. Its PAW file is pslibrary's, regenerated with an added f projector that was set by agreement with VASP."], "values": {"filled_shells": {"Nd 5d": {"electrons_per_atom": 2.3, "centre_eV": -3.21, "lower_mark_eV": -8.4, "upper_mark_eV": -0.8}, "Al 3p": {"electrons_per_atom": 1.9, "centre_eV": -5.03, "lower_mark_eV": -10.2, "upper_mark_eV": -1.7}, "Ge 4s": {"electrons_per_atom": 1.3, "centre_eV": -8.82, "lower_mark_eV": -11.1, "upper_mark_eV": -3.3}, "Ge 4p": {"electrons_per_atom": 2.9, "centre_eV": -3.34, "lower_mark_eV": -6.8, "upper_mark_eV": -1.1}}, "states_at_the_fermi_level_per_eV_per_atom": 0.23, "mean_states_per_eV_per_atom_in_ranges_from_the_fermi_level": {"−1.5 to 0 eV": 0.27, "−0.3 to 0 eV": 0.22, "0 to 0.3 eV": 0.33, "0 to 1.5 eV": 0.55}, "shares_at_the_fermi_level_percent": {"Nd 5d": 35, "Ge 4p": 27, "Al 3p": 15, "Ge 4s": 7, "the rest": 17}, "states_at_the_fermi_level_per_eV_per_atom_of_its_element": {"Nd 5d": 0.36, "Al 3p": 0.11, "Ge 4s": 0.035, "Ge 4p": 0.14}}, "structure": {"cell": {"a": 6.108, "b": 14.945, "c": 7.948}, "sites": [["Nd", "8f", 0, 0.1141, 0.418], ["Al", "4a", 0, 0, 0], ["Al", "8e", 0.25, 0.2843, 0.25], ["Ge", "8e", 0.25, 0.4527, 0.25], ["Ge", "8f", 0, 0.1872, 0.0535]], "relaxed_in": "r²SCAN", "starting_structure": "a calculated one from the Materials Project"}, "ground_state": {"method": "r²SCAN", "program": "our DFT code", "energy_above_hull_meV_per_atom": 55, "magnetic_order_without_4f_moments": "none"}, "notes_on_the_results": {"notes": ["Within 1.5 eV of the Fermi level the density of states, per eV and atom and averaged over about 0.1 eV, is highest (0.66) at +1.00 eV. Within 1.5 eV of the Fermi level it is lowest (0.16) at −0.50 eV."]}, "run_times": {"this_property": ["Our DFT code, r²SCAN single point with density of states (18 atoms, 245 k-points, 1,296-point k-mesh for the density of states): 70 s on 16 vCPUs (AMD EPYC)."]}}